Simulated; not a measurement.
{"formula": "RbNTeO3F4", "space_group": "P-1", "property": "spin–orbit splittings at the band edges", "method": {"name": "r²SCAN with spin–orbit coupling", "program": "dft", "known_error": "In our tests on 11 semiconductors with no atom heavier than tellurium, r²SCAN's split-off energies were typically 5% under the measured ones (in Carrier and Wei, arXiv:cond-mat/0403409), while its gaps are usually too narrow, and its spin splittings have had only one test against measurement (Sakano et al., arXiv:1205.3005)."}, "notes": ["The bands, and so the gap, were made self-consistent with spin–orbit coupling, with no atom moved.", "The crystal has an inversion, which with time reversal keeps every level twofold, so no band's spins are split.", "Coordinates of k are in the reciprocal axes of the conventional cell.", "The remaining notes are on the crystal's structure and ground state.", "The gap in r²SCAN is typically 20 to 30% too narrow, by our tests."], "structure": {"cell": {"a": 8.411, "b": 8.423, "c": 10.236, "alpha": 71.09, "beta": 87.84, "gamma": 66.84}, "sites": [["Rb", "2i", 0.109, 0.2842, 0.3611], ["Rb", "2i", 0.363, 0.7628, 0.7369], ["N", "2i", -0.0012, 0.8129, 0.9841], ["N", "2i", 0.4987, 0.1696, 0.6356], ["Te", "2i", 0.1843, 0.7474, 0.3316], ["Te", "2i", 0.3249, 0.2759, 0.956], ["O", "2i", 0.0111, 0.7219, 0.1092], ["O", "2i", 0.1047, 0.8747, 0.9328], ["O", "2i", 0.135, 0.1558, 0.0942], ["O", "2i", 0.384, 0.1275, 0.6071], ["O", "2i", 0.3459, 0.9081, 0.3936], ["O", "2i", 0.4732, 0.2872, 0.6923], ["F", "2i", -0.0099, 0.3479, 0.6226], ["F", "2i", 0.0037, 0.9519, 0.3788], ["F", "2i", 0.1711, 0.5345, 0.8505], ["F", "2i", 0.2452, 0.6513, 0.5253], ["F", "2i", 0.2798, 0.3728, 0.1028], ["F", "2i", 0.3278, 0.4876, 0.3496], ["F", "2i", 0.4972, 0.6328, 0.0731], ["F", "2i", 0.5008, 0.0709, 0.104]], "relaxed_in": "r²SCAN", "starting_structure": "a calculated one from the Materials Project"}, "values": {"r²SCAN_gap_without_the_coupling_eV": 4.07, "r²SCAN_gap_with_the_coupling_eV": 4.05, "valence_top_at": "near k = (0.08, 0.5, −0.08)", "conduction_bottom_at": "near k = (0.25, 0.33, 0)", "valence_spin_splitting_meV": 0, "valence_spin_splitting_coefficient_α_eV_Å": 0, "conduction_spin_splitting_meV": 0, "conduction_spin_splitting_coefficient_α_eV_Å": 0}, "ground_state": {"method": "r²SCAN", "program": "dft", "energy_above_hull_meV_per_atom": 0, "magnetic_order": "none"}, "notes_on_the_results": {"notes": ["Without the coupling, neither edge is a threefold level that lies clear of the other bands, so no split-off energy is given."]}, "run_times": {"this_property": ["r²SCAN+SOC single point with band energies (40 atoms, 18 k-points, with a search for the band edges over many further k-points): 46 s on 16 vCPUs (Intel Xeon)."]}}